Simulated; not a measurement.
{"formula": "Ba2AlWO6", "space_group": "I4/mmm", "property": "refractive index and optical absorption", "method": {"name": "r²SCAN+U by independent particles, moved to HSE06's gap, without excitons, local fields, phonons or spin–orbit coupling", "program": "dft", "known_error": "We have no test on magnets, and in our tests on 54 other crystals with direct gaps over 1.2 eV, it missed the refractive index measured below the gap by 3% on average."}, "notes": ["In a magnet one shift for all transitions is crude, and those within an ion's own shell, which colour many such crystals, are missing. If p, d or f levels of W form a band edge, spin–orbit coupling mixes them, which can brighten a weak or forbidden transition, though not one that parity forbids, and can shrink the spread between polarisations.", "Spin–orbit coupling, which is left out, may change the gap and this spectrum.", "The onsets share the error of HSE06's gap. In our one test on a magnet of a 4d or 5d metal HSE06's gap was about 2 eV wider than the measured one, and in 44 magnetic insulators of 3d metals it missed by 0.7 eV on average.", "The remaining notes are on the crystal's structure and ground state.", "The gap in r²SCAN+U may be too narrow, but a U on Mo or W can also open a gap in a crystal that is really a metal.", "The magnetic orders were compared without spin–orbit coupling, which is strong on W, and can change which is lowest.", "r²SCAN+U can choose the wrong magnetic order, or give one to a crystal that really has none.", "A U can give moments to a compound with one d electron that really has none, as it does the metal SrVO₃, and VO₂, whose ions really pair."], "caution": "Some of these results are doubtful; see the notes after them.", "values": {"refractive_index_at_long_wavelengths": 2.18, "electronic_permittivity": 4.77, "refractive_index_at_589_nm": 2.27, "refractive_index_at_589_nm_by_polarisation": {"across c": 2.26, "along c": 2.31}, "birefringence_at_long_wavelengths": 0.07, "birefringence_at_589_nm": 0.056, "abbe_number": null, "onset_of_direct_absorption_at_1_per_μm_eV": 2.86, "onset_above_band_gap_eV": 1.57, "onset_of_direct_absorption_at_10_per_μm_eV": 2.92, "direct_absorption_at_589_nm_per_μm": 0.054, "efficiency_of_an_ideal_solar_cell_0.5_μm_thick_by_direct_absorption_percent": 3.3}, "structure": {"cell": {"a": 5.662, "c": 7.85}, "sites": [["Ba", "4d", 0, 0.5, 0.25], ["Al", "2a", 0, 0, 0], ["W", "2b", 0, 0, 0.5], ["O", "4e", 0, 0, 0.255], ["O", "8h", 0.2445, 0.2445, 0]], "relaxed_in": "r²SCAN+U (U = 3 eV on W)", "starting_structure": "a calculated one from the Alexandria database"}, "ground_state": {"method": "r²SCAN+U", "program": "dft", "energy_above_hull_meV_per_atom": 73, "magnetic_order": "antiferromagnetic"}, "notes_on_the_results": {"notes": ["Every transition is moved up by 0.09 eV, which makes the least direct gap 1.29 eV, as in HSE06. That is also its band gap.", "The transition across r²SCAN+U's least direct gap is forbidden or nearly so: its Kane energy 2|p|²/m is under 0.01 eV. No transition at that point up to 3.0 eV higher has a mean Kane energy of 1 eV.", "Direct absorption that is under 1 per μm, but can still matter in a thick piece, begins at the least direct gap of 1.29 eV.", "Some polarisation reaches 1 per μm at 2.84 eV, and each has done so by 3.56 eV. But they don't all reach it at once until 3.73 eV. By axis, it is first reached at 2.85 eV across c and 3.55 eV along c.", "Up to 8 eV, the mean ε₂, smoothed by 0.1 eV, has peaks of 1.6 at 3.0 eV, 5.0 at 4.8 eV and 5.0 at 5.2 eV.", "Light of 589 nm lies above the direct gap, so the index there is the real part of a complex one, which we haven't tested and which can change fast with the wavelength. The mean index rises by 0.0973 from 656 to 486 nm, for an Abbe number of 13.1, which doesn't count, since the crystal absorbs at or near those wavelengths.", "Sunlight (AM1.5G) offers 36.2 mA/cm² above the band gap of 1.29 eV, of which a film 500 nm thick on a mirror, with no reflection at its front, absorbs 3.8. With only the radiative loss of a perfect absorber with that gap, a film's efficiency would be 3.3%.", "The order of its spins splits polarisations that the given structure makes alike, so the spread of the onsets is unsure, and the birefringence may owe something to that order.", "HSE06 can hold up moments and open a false gap in a compound of a 4d or 5d metal that is really a metal, as many ruthenates and molybdates are.", "The remaining notes are on the crystal's structure and ground state.", "The lowest calculated mixture of competing phases rests on the fitted energy of W, with which that metal's compounds are usually off by 0.1 eV for each of its atoms, and seldom by over 0.3. Alloys and other metal-rich compounds of W are left out in r²SCAN+U, and one of them might lower the mixture."]}, "run_times": {"this_property": ["HSE06 single point with band energies, 2 runs (20 atoms, 32 k-points, bands at 1 k-point, spin-polarised): 32 to 37 s each on 16 vCPUs.", "PBEsol+U single point, 2 runs (20 atoms, 16 k-points, spin-polarised): 13 to 14 s each on 4 vCPUs (AMD EPYC).", "PBEsol+U search for the lowest filling of the orbitals (20 atoms, 16 k-points, spin-polarised, light settings): 45 s on 4 vCPUs (AMD EPYC).", "r²SCAN+U single point with independent-particle optics (20 atoms, 192 k-points, 96-point k-mesh for the optics, 160 bands, k·p interpolation between the k-points, spin-polarised): 57 s on 16 vCPUs (AMD EPYC).", "r²SCAN+U single point with independent-particle optics (20 atoms, 192 k-points, 1 k-point for the optics, 56 empty bands, spin-polarised): 37 s on 16 vCPUs (AMD EPYC).", "Together these used 48 vCPU-minutes."]}}